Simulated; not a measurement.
{"formula": "CuMn3Sn2S8", "space_group": "R3m", "property": "magnetic ground state among collinear orders", "method": {"name": "r²SCAN", "program": "dft", "known_error": "On metals of V to Ni other than oxides and halides in our tests, it told rightly whether a magnet has a net moment or is an antiferromagnet in 82 of 96, made strong magnets' net moments 14% too large on average, and gave moments to 13 of 22 that have no magnetic order. Its competing phases and elements may have used any of our builds. Put on one zero, their energies agreed within 0.13 meV per atom in nine of ten, but about one magnetic run in fifty ended in another state."}, "notes": ["The moments are spins alone, and a site's is that within a sphere whose radius is about 0.4 of its atom's shortest bond.", "The values with spin–orbit coupling rest on a further run, with no atom moved and the spins started along c. All the others leave it out.", "Plain r²SCAN's moments in the antiferromagnetic metals that we tested were about right where the measured ones are large, but 1 to 2 μB too high where those are about 2 μB or less. Plain r²SCAN also gives moments, small or large, to many metals that have no magnetic order.", "Without a U, r²SCAN can turn an insulating sulfide or selenide with moments into a metal, as r²SCAN did GaV₄S₈ in our tests, though most such metals had no gap in HSE06 either."], "caution": "Some of these results are doubtful; see the notes after them.", "values": {"magnetic_order": "antiferromagnetic", "kind_of_order_is_decided_in_this_method": true, "net_moment_μB_per_formula_unit": 0.0, "site_moments_μB": {"Cu": [0.04, -0.04], "Mn": [4.06, -4.06]}, "with_spin_orbit": {"sizes_of_spin_moments_μB": {"Mn": 4.06}}, "without_it_on_the_same_k_points": {"sizes_of_spin_moments_μB": {"Mn": 4.06}}, "list_of_orders": [{"order": "the ground state's order (spins opposed in 2/3 of the Mn–Mn pairs at 3.43 Å, none at 3.89 Å, 2/3 at 6.34 Å and 2/3 at 6.46 Å)", "energy_meV_per_magnetic_atom": -6.9}, {"order": "spins opposed in 2/3 of the Mn–Mn pairs at 3.43 Å, none at 3.89 Å, 2/3 at 6.34 Å and 1/3 at 6.46 Å", "energy_meV_per_magnetic_atom": -1.8}, {"order": "parallel spins", "energy_meV_per_magnetic_atom": 0}, {"order": "spins opposed in none of the Mn–Mn pairs at 3.43 Å, none at 3.89 Å, none at 6.34 Å and all at 6.46 Å", "energy_meV_per_magnetic_atom": 10.1}]}, "structure": {"cell": {"a": 7.301, "c": 18.316}, "sites": [["Cu", "3a", 0, 0, 0], ["Mn", "9b", 0.1535, 0.8465, 0.204], ["Sn", "3a", 0, 0, 0.363], ["Sn", "3a", 0, 0, 0.734], ["S", "3a", 0, 0, 0.1245], ["S", "3a", 0, 0, 0.6009], ["S", "9b", 0.1569, 0.8431, 0.4577], ["S", "9b", 0.1692, 0.8308, 0.9519]], "relaxed_in": "r²SCAN", "starting_structure": "a calculated one from the Alexandria database"}, "ground_state": {"method": "r²SCAN", "program": "dft", "energy_above_hull_meV_per_atom": 57}, "notes_on_the_results": {"notes": ["By their coarse meshes of k-points, the list's energies can be several meV off.", "Spins are opposed in 2/3 of the Mn–Mn pairs at 3.36 Å and in none at 3.94 Å. The spins form (012) layers 2.4 to 2.8 Å apart, two up and two down.", "This is the lowest state found from 11 collinear starts. The list's distances and energies, per Mn, are from rougher runs with fewer k-points, on the structure relaxed from parallel spins. With the two compared states relaxed and with the full k-points, this state lies 11.7 meV per Mn below parallel spins. The list leaves out further states, from +13.3 up.", "In its magnetic order, a distortion strains the crystal by up to 0.3% and shifts atoms by up to 0.03 Å, which is averaged out in the structure that is given. Before that averaging, 2/3 of Mn has 6 S at 2.43 to 2.61 Å and 1/3 has 6 S at 2.42 to 2.60 Å."]}}